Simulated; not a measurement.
{"formula": "MgTe", "space_group": "I4/m", "property": "band gap", "method": {"name": "HSE06, without phonons or spin–orbit coupling, but for the values that name the coupling", "program": "dft", "known_error": "In our tests on 150 semiconductors to which it gave 1 to 4 eV, HSE06 missed the measured gap by 0.3 eV on average, and was up to about 1 eV too narrow in ionic ones."}, "notes": ["The change that spin–orbit coupling makes to the gap is from HSE06 made self-consistent with it.", "In our tests on 16 gaps under 4 eV, HSE06 with the coupling was 0.2 eV narrower than measured on average, and it can be 1 eV narrower in an ionic crystal."], "caution": "The crystal's structure or ground state is in some doubt; see the notes after the results.", "values": {"band_gap_eV": 3.3, "gap_type": "direct", "valence_top_at": "Γ", "conduction_bottom_at": "Γ", "least_direct_gap_eV": 3.3, "band_gap_with_spin_orbit_eV": 3.11, "least_direct_gap_with_spin_orbit_eV": 3.11}, "measured": ["Measured on MgTe (zincblende, F-43m): band gap 3.4 eV (direct, low temperature).", "Measured on MgTe (F-43m): band gap 3.5 eV (quoted in the Experimental column of Table 1).", "Measured on MgTe (phase not stated): band gap 3.5 eV (approximate).", "Measured on MgTe (F-43m): band gap 3.6 eV."], "structure": {"cell": {"a": 11.714, "c": 4.55}, "sites": [["Mg", "8h", 0.1337, 0.2948, 0], ["Te", "8h", 0.1007, 0.7234, 0]], "relaxed_in": "r²SCAN+rVV10", "starting_structure": "a calculated one from the Alexandria database"}, "ground_state": {"method": "r²SCAN+rVV10", "program": "dft", "energy_above_hull_meV_per_atom": 111, "band_gap_eV": 3.04, "band_gap_with_spin_orbit_eV": 2.88, "magnetic_order": "none"}, "notes_on_the_results": {"notes": ["The remaining notes are on the crystal's structure and ground state.", "The crystal lies 111 meV per atom above another structure of this formula, a measured one (COD 1538744) in space group P6_3mc."]}, "run_times": {"this_property": ["HSE06 single point with band energies (8 atoms, 24 k-points, bands at 3 k-points): 10 s on 16 vCPUs (AMD EPYC).", "HSE06 single point (8 atoms, 24 k-points): 8 s on 16 vCPUs (AMD EPYC).", "HSE06+SOC single point (8 atoms, 24 k-points): 48 s on 16 vCPUs (AMD EPYC).", "Together these used 18 vCPU-minutes."]}}